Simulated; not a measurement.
{"formula": "CoSbS3", "space_group": "Pnma", "property": "point defect", "of": {"defect": "interstitial Co"}, "method": {"name": "DD-RSH-CAM supercell at one k-point, with the atoms held where r²SCAN left them after a search in PBEsol, and corrected for its size", "program": "VASP 6.6.1, with our DFT code for the band gap and the permittivities, and pydefect 0.10.1 for the correction"}, "notes": ["Charges from +3 to −1 were calculated, in a supercell of 80 atoms whose images lie 11.1 Å apart. There, at one mean-value k-point, away from Γ, VASP relaxed 30 defect structures with PBEsol, and then, with r²SCAN, the best at each charge that the defect held. A relaxation stops, often at its first step in the second functional, once it is predicted to gain under 4 meV more in the first or 8 meV in the second, and that gain is counted. One that runs out of steps may have up to 50 meV left. The size correction (after Kumagai and Oba) uses a static permittivity of 19 to 62 by axis.", "Only its likeliest places were calculated, so a lower one may have been missed."], "caution": "Some of these results are doubtful; see the notes after them.", "structure": {"cell": {"a": 8.502, "b": 3.537, "c": 12.551}, "sites": [["Co", "4c", 0.1565, 0.25, 0.0463], ["Sb", "4c", 0.0191, 0.25, 0.6653], ["S", "4c", 0.1831, 0.25, 0.4925], ["S", "4c", 0.2813, 0.25, 0.2067], ["S", "4c", 0.4991, 0.25, 0.5969]], "relaxed_in": "r²SCAN", "starting_structure": "a calculated one from the Alexandria database"}, "values": {}, "ground_state": {"method": "r²SCAN", "program": "our DFT code", "energy_above_hull_meV_per_atom": 36, "magnetic_order": "none"}, "notes_on_the_results": {"notes": ["VASP then ran DD-RSH-CAM on six of the defect's structures and on the perfect cell, with the atoms held. Those are the states that were stable in r²SCAN or might become so, with any other spin that lay lowest in PBEsol but that neither of the two could hold, and the hybrid hasn't tested any other charge. The valence-band top is the perfect cell's highest level, moved by r²SCAN's step from its k-point to the true top, and the gap of 1.1 eV is DD-RSH-CAM's by our DFT code. These values leave out spin–orbit coupling, which hardly changes the ground state's gap. DD-RSH-CAM's share of exact exchange falls from 100% at short range to 6% at long range, which is the inverse of the crystal's electronic permittivity, and is half way between at 0.4 Å. Where a band edge is made of d levels whose shell isn't full, DD-RSH-CAM's gap can be far too wide: by 1 to 3 eV in the monoxides from MnO to NiO (Liu et al., 2020, J. Phys.: Condens. Matter 32, 015502). In our tests it is 0.7 eV too wide in TiO₂, whose shell is empty, and in LiCoO₂, whose cobalt has no moment, it is 6.5 eV where HSE06 gives 4.2.", "Its levels in DD-RSH-CAM aren't settled, since not every run finished soundly.", "Counting from the valence-band top, the study from r²SCAN's energies, in HSE06's gap of 1.1 eV, has (+2/+1) at 0.33 eV; (+1/0) not settled. That puts (+2/+1) 0.73 eV below HSE06's conduction-band bottom.", "These further numbers aren't settled. By DD-RSH-CAM's own states, at +2 and +1, (+2/+1) lies 0.28 eV above the valence-band top.", "The remaining notes are on the crystal's structure and ground state.", "In r²SCAN, a gap as narrow as this crystal's is often half the real one, or less."], "on_the_method": {"known_error": "This sort of defect wasn't checked systematically, but donors' levels deeper than 0.1 eV were 0.4 eV from measured ones on average, and anion vacancies' 0.2 eV."}}, "run_times": {"this_property": ["Our DFT code, r²SCAN DFPT permittivity and Born charges with their ground state (20 atoms, 60 k-points, further k-points of its own for the field's response): 1.9 min on 16 vCPUs (Intel Xeon).", "Our DFT code, RPA@r²SCAN dielectric matrix at one q-point with its ground state (20 atoms, 3 k-points, 1,575 empty bands, 150 eV screening cutoff): 82 s on 16 vCPUs (Intel Xeon).", "Our DFT code, DD-RSH-CAM single point (20 atoms, 48 k-points): 3.6 min on 32 vCPUs (Intel Xeon).", "Our DFT code, DD-RSH-CAM's screened stand-in single point with band energies (20 atoms, 48 k-points, bands at 5 k-points): 4.7 min on 32 vCPUs (Intel Xeon).", "Our DFT code, r²SCAN single point (20 atoms, 32 k-points): 16 s on 4 vCPUs (Intel Xeon).", "Our DFT code, r²SCAN single point (20 atoms, 165 k-points): 17 s on 16 vCPUs (Intel Xeon).", "Our DFT code, HSE06 single point with band energies (20 atoms, 48 k-points, bands at 5 k-points): 94 s on 32 vCPUs (AMD EPYC).", "Our DFT code, r²SCAN single point with band energies (20 atoms, 64 k-points, bands at 4 k-points): 33 s on 4 vCPUs (Intel Xeon).", "Our DFT code, r²SCAN DFPT Γ-point phonons, permittivity and Born charges with their ground state (20 atoms, 60 k-points, further k-points of its own for the field's response): 5.7 min on 16 vCPUs (Intel Xeon).", "Our DFT code, r²SCAN DFPT Γ-point phonons with their ground state (20 atoms, 240 k-points): 4.7 min on 16 vCPUs (Intel Xeon).", "pydefect, finite-size charge corrections, 33 runs: 2 to 4 s each on 4 vCPUs, summing to 84 s.", "Its runs, timed or not, include those on the perfect crystal, and the semilocal search for the defect's structures."]}}